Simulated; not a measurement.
{"formula": "YFe10Si2", "space_group": "Immm", "property": "Bader charges", "method": {"name": "r²SCAN, with Bader's analysis of the density", "program": "our DFT code", "known_error": "In our tests on over 100 crystals, our DFT code's and VASP's mean charges of an element differed by 0.01 e in the median, and by about 0.3 e at most, in perchlorates, where our DFT code's match a calculation with all the electrons."}, "notes": ["Sites are numbered by element in the order of the structure's list, and are given only where an element's atoms differ by 0.05 e or more.", "A Bader charge is not an oxidation state: in a salt it's usually smaller, and in an alloy it also counts how the atoms share the space.", "Our own script averages the atoms' charges, and gives any maximum of the density on a bond between two like atoms of a non-metal or metalloid to those atoms.", "Electrons between the atoms, as in an electride, count as an atom's unless the density has a maximum there.", "The remaining notes are on the crystal's structure and ground state.", "r²SCAN puts the magnetic metals Cr, Fe and Co too low in energy beside many of their compounds, so one that has been made can seem unstable, most of all where that element is among its competing phases.", "r²SCAN can give a metal moments that are too large, or that the real one lacks, and can choose the wrong order."], "structure": {"cell": {"a": 4.776, "b": 8.366, "c": 8.423}, "sites": [["Y", "2a", 0, 0, 0], ["Fe", "4g", 0, 0.3557, 0], ["Fe", "4h", 0, 0.2843, 0.5], ["Fe", "4i", 0, 0, 0.3594], ["Fe", "8k", 0.25, 0.25, 0.25], ["Si", "4j", 0.5, 0, 0.2335]], "relaxed_in": "r²SCAN", "starting_structure": "a calculated one from the Materials Project"}, "values": {"mean_charges_e": {"Y": 1.65, "Fe": -0.05, "Si": -0.59}, "charges_of_unlike_sites_e": {"Fe1": 0.09, "Fe2": -0.06, "Fe3": 0.15, "Fe4": -0.2}, "mean_basin_volumes_Å3": {"Y": 14.0, "Fe": 12.3, "Si": 15.5}}, "ground_state": {"method": "r²SCAN", "program": "our DFT code", "energy_above_hull_meV_per_atom": 38, "magnetic_order": "ferromagnetic"}, "run_times": {"this_property": ["Our DFT code, r²SCAN single point with Bader charges (13 atoms, 540 k-points, spin-polarised): 54 s on 16 vCPUs (AMD EPYC)."]}}